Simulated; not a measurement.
{"formula": "Be4B6O12Se", "space_group": "I-43m", "property": "spin–orbit splittings at the band edges", "method": {"name": "r²SCAN with spin–orbit coupling", "program": "dft", "known_error": "In our tests on 11 semiconductors with no atom heavier than tellurium, r²SCAN's split-off energies were typically 5% under the measured ones (in Carrier and Wei, arXiv:cond-mat/0403409), while its gaps are usually too narrow, and its spin splittings have had only one test against measurement (Sakano et al., arXiv:1205.3005)."}, "notes": ["The bands, and so the gap, were made self-consistent with spin–orbit coupling, with no atom moved.", "The remaining notes are on the crystal's structure and ground state.", "The gap in r²SCAN is typically 20 to 30% too narrow, by our tests."], "values": {"r²SCAN_gap_without_the_coupling_eV": 7.72, "r²SCAN_gap_with_the_coupling_eV": 7.65, "valence_top_at": "Γ", "conduction_bottom_at": "Γ", "valence_spin_splitting_meV": 0, "conduction_spin_splitting_meV": 0, "conduction_spin_splitting_coefficient_α_eV_Å": "under 0.05"}, "structure": {"cell": {"a": 7.209}, "sites": [["Be", "8c", 0.1812, 0.1812, 0.1812], ["B", "12d", 0.25, 0.5, 0], ["O", "24g", 0.1381, 0.1381, 0.4001], ["Se", "2a", 0, 0, 0]], "relaxed_in": "r²SCAN", "starting_structure": "a guess, made by putting other elements into another crystal's structure, and relaxing or resizing it with learned potentials"}, "ground_state": {"method": "r²SCAN", "program": "dft", "energy_above_hull_meV_per_atom": 0, "magnetic_order": "none"}, "notes_on_the_results": {"notes": ["Without the coupling, neither edge is a threefold level that lies clear of the other bands, so no split-off energy is given.", "Spins at the valence edge: the band's two branches lie within 1 meV of each other. At Γ the level is fourfold, or nearly, so no one linear coefficient describes it.", "Spins at the conduction edge: the band's two branches lie within 1 meV of each other. Near Γ they have no splitting that is linear in k, or one with a coefficient under 0.05 eV Å."]}, "run_times": {"this_property": ["r²SCAN+SOC single point with band energies (23 atoms, 4×4×4 k-mesh, with a search for the band edges over many further k-points): 17 s on 16 vCPUs (AMD EPYC)."]}}